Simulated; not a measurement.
{"formula": "Cs2KMnF6", "space_group": "I4/mmm", "property": "relaxed structure and ground state", "method": {"name": "B3LYP", "program": "dft", "in_general": "The crystal is relaxed with density functional theory in a plane-wave PAW code, using B3LYP, a hybrid functional that was fitted to molecules, with a fifth of exact exchange, with spin. DFT starts from a learned potential's guess (PET-MAD or PET-OMat) where that lies near the starting structure, and from the starting structure too where the guess goes far. A few collinear magnetic orders are tried wherever a moment survives, and the relaxation keeps the starting symmetry unless such an order lowers it. All this is at 0 K, for perfectly ordered crystals, without zero-point energy, spin–orbit coupling, a Hubbard U or long-range dispersion forces. Here r²SCAN relaxes each crystal first and searches its magnetic orders. B3LYP then relaxes it again on a coarser k-mesh, and its energy is corrected to the usual mesh by the change that r²SCAN shows between the two. In HSE06, where we tested it, that leaves an error of about 2 meV per atom in an insulator, and up to 20 in a metal. Where both functionals give a crystal no moments and a gap of over 0.15 eV, and r²SCAN shows that the coarser mesh displaces its structure, that is corrected in the same way."}, "values": {"volume_Å3_per_atom": 19.45, "density_g_per_cm3": 4.05, "formation_energy_eV_per_atom": -3.022, "band_gap_eV": 3.76, "least_direct_gap_eV": 3.78, "magnetic_order": "ferromagnetic", "net_spin_moment_μB_per_formula_unit": 4.0, "largest_atomic_spin_moment_μB": 3.29}, "structure": {"cell": {"a": 6.393, "c": 9.515}, "sites": [["Cs", "4d", 0, 0.5, 0.25], ["K", "2a", 0, 0, 0], ["Mn", "2b", 0, 0, 0.5], ["F", "4e", 0, 0, 0.2754], ["F", "8h", 0.2922, 0.2922, 0]], "relaxed_in": "B3LYP", "starting_structure": "a calculated one from the Materials Project", "before_relaxation": {"space_group": "Fm-3m", "cell": {"a": 9.218}, "sites": [["Cs", "8c", 0.25, 0.25, 0.25], ["K", "4a", 0, 0, 0], ["Mn", "4b", 0.5, 0.5, 0.5], ["F", "24e", 0.2842, 0, 0]]}}, "notes_on_the_results": {"notes": ["Relaxed Cs₂KMnF₆: space group I4/mmm, 10 atoms in the primitive cell, 19.45 Å³ per atom, 4.05 g/cm³", "The crystal began in space group Fm-3m with 10 atoms in the primitive cell, and lost some of that symmetry.", "Neighbours: Cs has 12 F (4 at 3.21 and 8 at 3.30 Å) [distorted CsF₁₂ cuboctahedron]. K has 6 F (2 at 2.62 and 4 at 2.64 Å) [KF₆ octahedron]. Mn has 6 F (4 at 1.88 and 2 at 2.14 Å) [MnF₆ octahedron, uneven bonds]. F1 has 1 Mn at 2.14 Å, 1 K at 2.62 Å and 4 Cs at 3.21 Å. F2 has 1 Mn at 1.88 Å, 1 K at 2.64 Å and 4 Cs at 3.30 Å. The shortest Cs–K distance is 3.98 Å and Cs–Mn 3.98 Å.", "Formation energy: −3.022 eV per atom, from bcc Cs (space group Im-3m), bcc K (space group Im-3m), antiferromagnetic δ-Mn (space group Im-3m, not its usual form) and F₂ molecules.", "Magnetism: undecided, since B3LYP can't rank its best parallel and opposed orders. The results here are for the one that is ferromagnetic, with a net moment of 4.00 μB per formula unit (μ₀M = 0.240 T). The moments within atomic spheres, whose radii are about 0.4 of each atom's shortest bond and so grow with it, are Mn 3.29, F1 0.06 μB. r²SCAN searched the magnetic orders from seven collinear starts, and its best with opposed spins was then relaxed in B3LYP too. In B3LYP that lies within 0.1 meV per Mn of parallel spins, which is too little to rank them. In r²SCAN itself, the best order with opposed spins lies within 0.1 meV per Mn of parallel spins.", "r²SCAN had relaxed the crystal to 18.44 Å³ per atom.", "Band gap (B3LYP): 3.76 eV, indirect, from the zone-boundary point k = (0.5, 0, 0.5) to the zone-boundary point k = (0.5, 0.5, 0.5). Both edges belong to the majority spin. The least direct gap within one spin is 3.78 eV, at the zone-boundary point k = (0.5, 0.5, 0.5). On this structure r²SCAN's gap is 1.25 eV, and its least direct gap within one spin is 1.26 eV. Here k is in the reciprocal axes of the conventional cell."]}, "run_times": {"this_calculation": ["The learned potential PET-OMat, first guess at the structure, which DFT may not use (10 atoms): 10 s on 4 vCPUs (Intel Xeon).", "r²SCAN single point, 16 runs (spin-polarised): from 5 s (10 atoms, 4×4×4 k-mesh) to 14 s (20 atoms, 64 k-points, light settings) on 4 vCPUs (AMD EPYC), summing to 2.1 min.", "r²SCAN single point, 4 runs (20 atoms, spin-polarised): from 6 s to 22 s (both of those: 96 k-points) on 16 vCPUs (AMD EPYC), summing to 51 s.", "r²SCAN relaxation, 3 runs (spin-polarised): from 6 s (10 atoms, 6×6×6 k-mesh, 5 steps) to 24 s (20 atoms, 64 k-points, 9 steps) on 16 vCPUs, summing to 38 s.", "B3LYP single point, 2 runs (20 atoms, 16 k-points, spin-polarised): 47 to 57 s each on 16 vCPUs.", "PBEsol+U single point, 4 runs (20 atoms, 8 k-points, spin-polarised): 5 to 6 s each on 4 vCPUs (AMD EPYC), summing to 21 s.", "PBEsol+U search for the lowest filling of the orbitals, 2 runs (20 atoms, 8 k-points, spin-polarised, light settings): 8 s each on 4 vCPUs (AMD EPYC).", "B3LYP single point, 2 runs (20 atoms, 16 k-points, spin-polarised): 3.2 min each on 16 vCPUs (Intel Xeon).", "B3LYP relaxation, 2 runs (20 atoms, 16 k-points, spin-polarised, 6 steps): 79 to 86 s each on 16 vCPUs (AMD EPYC).", "r²SCAN single point with band energies, 2 runs (10 atoms, 200 k-points, spin-polarised): 7 s (bands at 61 k-points) and 12 s (bands at 39 k-points) on 16 vCPUs.", "r²SCAN single point with band energies (10 atoms, 200 k-points, bands at 10 k-points, spin-polarised): 12 s on 4 vCPUs (Intel Xeon).", "B3LYP single point with band energies (10 atoms, 75 k-points, bands at 2 k-points, spin-polarised): 31 s on 16 vCPUs (AMD EPYC).", "Together these used 3.7 vCPU-hours."]}}